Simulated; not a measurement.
{"formula": "Rh3PdIn4", "space_group": "R-3m", "property": "relaxed structure and formation energy", "method": {"name": "r²SCAN", "program": "dft", "known_error": "On alloys and other crystals with few anions or none in our tests, it missed measured formation enthalpies by 0.05 eV per atom and volumes by 1.5% on average. Its competing phases and elements may have used any of our builds. Put on one zero, their energies agreed within 0.13 meV per atom in nine of ten, but about one magnetic run in fifty ended in another state."}, "notes": ["A learned potential took the relaxation's first steps, and DFT finished it. No distortion of lower symmetry was looked for, except any that an order of spins or orbitals brings, so the crystal may be unstable against one.", "The hull is built from a list of measured and predicted phases of these elements, in the same method. Most of those were relaxed by a learned potential and then loosely by DFT, which in a few left the potential's cell as it was.", "In our tests the cohesive energies of 22 transition metals missed by 0.4 eV per atom on average, and a compound carries its elements' errors in proportion.", "The states at the Fermi level are averaged over about 0.1 eV.", "A label such as Rh1 counts that element's sites, in the structure's order.", "The formation energy is relative to fcc Rh, fcc Pd (ferromagnetic in r²SCAN, unlike the real metal; the moments lower that metal by about 10 meV per Pd atom) and tetragonal In.", "Our list of phases has no other structure of this formula, so none was compared."], "caution": "Some of these results are doubtful; see the notes after them.", "values": {"formation_energy_eV_per_atom": -0.506, "energy_above_hull_meV_per_atom": 24, "cohesive_energy_eV_per_atom": 4.26, "band_gap_eV": 0.0, "states_at_fermi_level_per_eV_per_atom": 0.74, "unenhanced_sommerfeld_coefficient_mJ_per_K2_per_mol_of_atoms": 1.73, "density_g_per_cm3": 10.87, "volume_Å3_per_atom": 16.7, "magnetic_order": "none", "dimensions_of_bonding": 3, "is_polar": false, "nearest_neighbours_Å": {"Rh–In": 2.77, "Pd–In": 2.8}, "neighbours": {"Rh1": "8 In (2 at 2.77 and 6 at 2.78 Å) and 6 Rh at 3.22 Å", "Rh2": "8 In at 2.77 to 2.81 Å, 3 Pd at 3.22 Å and 3 Rh at 3.22 Å", "Pd": "8 In (6 at 2.80 and 2 at 2.81 Å) and 6 Rh at 3.22 Å", "In1": "5 Rh (1 at 2.77, 3 at 2.78 and 1 at 2.81 Å), 3 Pd at 2.80 Å and 6 In (3 at 3.22 and 3 at 3.25 Å)", "In2": "7 Rh (1 at 2.77, 3 at 2.78 and 3 at 2.80 Å), 1 Pd at 2.81 Å and 6 In (3 at 3.19 and 3 at 3.22 Å)"}, "lowest_mixture_of_other_formulas": [{"formula": "RhIn", "space_group": "Pm-3m", "share_of_atoms": 0.75, "formation_energy_eV_per_atom": -0.515, "structure_is_from": "the Materials Project"}, {"formula": "Pd13In9", "space_group": "P-3m1", "share_of_atoms": 0.131, "formation_energy_eV_per_atom": -0.588, "structure_is_by_analogy": true}, {"formula": "Pd2In3", "space_group": "P-3m1", "share_of_atoms": 0.119, "formation_energy_eV_per_atom": -0.556, "structure_is_from": "the Materials Project"}], "energy_above_that_mixture_meV_per_atom": 24}, "structure": {"cell": {"a": 4.552, "c": 22.332}, "sites": [["Rh", "3a", 0, 0, 0], ["Rh", "6c", 0, 0, 0.25], ["Pd", "3b", 0, 0, 0.5], ["In", "6c", 0, 0, 0.1239], ["In", "6c", 0, 0, 0.374]], "relaxed_in": "r²SCAN", "before_relaxation": {"source": "a calculated one from the Alexandria database", "space_group": "R-3m", "cell": {"a": 4.598, "c": 22.534}, "sites": [["Rh", "3a", 0, 0, 0], ["Rh", "6c", 0, 0, 0.2496], ["Pd", "3b", 0, 0, 0.5], ["In", "6c", 0, 0, 0.1238], ["In", "6c", 0, 0, 0.374]]}}, "notes_on_the_results": {"notes": ["In a separate calculation of its elastic constants at 0 K, a strain lowered the structure's energy, so it came out mechanically unstable. These values are for it undistorted.", "No lower state came from starting with parallel or opposed spins."]}, "run_times": {"relaxation_and_ground_state": ["The learned potential PET-MAD, first guess at the structure, which DFT may not use (8 atoms): 15 s on 4 vCPUs (AMD EPYC).", "r²SCAN single point, 10 runs: from 11 s (8 atoms, 64 k-points, spin-polarised) to 21 s (16 atoms, 128 k-points, spin-polarised, light settings) on 4 vCPUs, summing to 2.5 min.", "r²SCAN single point, 2 runs (16 atoms, 128 k-points, spin-polarised, light settings): 11 to 16 s each on 16 vCPUs (AMD EPYC).", "r²SCAN relaxation (8 atoms, 256 k-points, 4 steps): 15 s on 4 vCPUs (AMD EPYC).", "r²SCAN single point with band energies (8 atoms, 392 k-points, bands at 180 k-points): 10 s on 16 vCPUs (AMD EPYC).", "Together these used 22 vCPU-minutes."]}}